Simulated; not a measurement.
{"formula": "YbNiGe", "space_group": "Pnma", "property": "band gap", "method": {"name": "HSE06, without phonons or spin–orbit coupling", "program": "dft", "known_error": "In our tests HSE06 closed several narrow gaps, of up to 0.3 eV, and an optical one of 0.75 eV. A zero can also be false where the real crystal has a lower symmetry."}, "notes": ["The remaining notes are on the crystal's structure and ground state.", "r²SCAN binds trivalent Yb too weakly, by about 0.6 eV for each Yb atom beyond its usual error, and divalent YbCl₂ by 0.4, in our tests against measurement. It also puts Yb's filled 4f levels too high, which narrows the gap of a compound of divalent Yb or closes it."], "caution": "The crystal's structure or ground state is in some doubt; see the notes after the results.", "values": {"band_gap_eV": 0.0, "band_gap_with_spin_orbit_eV": null}, "structure": {"cell": {"a": 6.888, "b": 4.216, "c": 7.095}, "sites": [["Yb", "4c", 0.0089, 0.25, 0.1992], ["Ni", "4c", 0.3145, 0.25, 0.9165], ["Ge", "4c", 0.1919, 0.25, 0.589]], "relaxed_in": "r²SCAN", "starting_structure": "a calculated one from the Materials Project"}, "ground_state": {"method": "r²SCAN", "program": "dft", "energy_above_hull_meV_per_atom": 0, "band_gap_eV": 0.0, "band_gap_with_spin_orbit_eV": 0.0, "magnetic_order": "none"}, "notes_on_the_results": {"notes": ["HSE06 with spin–orbit coupling wasn't run, since so plain a metal would have no gap with it either.", "The remaining notes are on the crystal's structure and ground state.", "Learned potentials relaxed some other structures of this formula and put them higher, and DFT didn't calculate them, so one may still be lower.", "Spin–orbit coupling takes the ground state's density of states at the Fermi level from 1.08 to 1.83 per eV per atom. So large a change may come from a sharp peak, and is then unreliable."]}, "run_times": {"this_property": ["HSE06 single point with band energies (12 atoms, 108 k-points, bands at 13 k-points): 8.6 min on 16 vCPUs (AMD EPYC)."]}}